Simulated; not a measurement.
{"formula": "CsLiBa2I6", "space_group": "R3", "property": "orbital make-up of the electronic states", "method": {"name": "r²SCAN+rVV10, with Löwdin's projections of the states", "program": "our DFT code", "known_error": "In our tests on 61 crystals, our DFT code and VASP agreed within 0.05 eV on a centre and 1 point on a share nine times in ten, but another choice of orbitals often changes a share by 10 to 60% of itself, and typically moves a centre by 0.1 eV, or by 0.3 for an early metal's d and 0.7 for a metal's p."}, "notes": ["Our DFT code projects the states on free atoms' orbitals, made orthogonal by Löwdin's method, and our own script averages over energy, so counts and shares are approximate.", "A shell's centre is the mean energy of the middle 80% of its filled states, over all its element's atoms, and its marks are the means around their 10% and 90% points. Its count includes its share of the bonds, so a formally empty shell has one too.", "Energies are from the valence-band top, and states are counted down to −17 eV. A shell may have gaps between its marks, so its centre is a mean and needn't be a level. Weight in a distant band can pull a mark far out, and the centre too.", "The shares of the highest filled and the lowest empty state are means over any states that are degenerate with them. Those within 0.3 eV can differ, since a flatter band nearby can outweigh that state.", "The rest of the states lies in shells that aren't named, such as most elements' outer s, or in no orbital, as between the atoms. At the lowest empty state it is so large that the named shells are a poor description. Most metals' empty p shells aren't projected on, so their neighbours' counts and shares take in part of that weight.", "The empty d shell of Ba is projected on for the shares, and not for the counts.", "The empty d shell of Cs isn't projected on, so the other atoms' shares take in part of that weight.", "The d shell of Ba is wide enough to take in part of the neighbours' states, so its weight in the filled states can be too high.", "These states are calculated without spin–orbit coupling, which would split Ba 5p, Cs 5p and I 5p.", "The remaining notes are on the crystal's structure and ground state.", "The gap of a halide in r²SCAN+rVV10 is typically 25 to 35% too narrow, by our tests.", "With spin–orbit coupling a gap in r²SCAN+rVV10 is usually too narrow, so it needn't be nearer the real one than the gap without."], "structure": {"cell": {"a": 8.609, "c": 22.846}, "sites": [["Cs", "3a", 0, 0, 0], ["Li", "3a", 0, 0, 0.4684], ["Ba", "3a", 0, 0, 0.2767], ["Ba", "3a", 0, 0, 0.7976], ["I", "9b", 0.0182, 0.3715, 0.2151], ["I", "9b", 0.0344, 0.6161, 0.053]], "relaxed_in": "r²SCAN+rVV10", "starting_structure": "a calculated one from the Alexandria database"}, "values": {"filled_shells": {"Cs 5p": {"electrons_per_atom": 6.0, "centre_eV": -7.01, "lower_mark_eV": -7.1, "upper_mark_eV": -6.9}, "Ba 5p": {"electrons_per_atom": 6.0, "centre_eV": -11.98, "lower_mark_eV": -12.2, "upper_mark_eV": -10.9}, "I 5p": {"electrons_per_atom": 5.7, "centre_eV": -0.74, "lower_mark_eV": -1.6, "upper_mark_eV": -0.1}}, "shares_within_0.3_eV_of_the_valence_band_top_percent": {"I 5p": 96, "Ba 5d": 2, "the rest": 2}, "shares_within_0.3_eV_of_the_conduction_band_bottom_percent": {"Ba 5d": 74, "I 5p": 3, "the rest": 22}, "shares_of_the_highest_filled_state_percent": {"I 5p": 97, "Ba 5d": 1, "the rest": 2}, "shares_of_the_lowest_empty_state_percent": {"Ba 5d": 9, "I 5p": 1, "the rest": 91}}, "ground_state": {"method": "r²SCAN+rVV10", "program": "our DFT code", "energy_above_hull_meV_per_atom": 119, "magnetic_order": "none"}, "notes_on_the_results": {"notes": ["The highest energy at which Cs 5p holds most of the states is −6.93 eV, and the next band begins 5.10 eV above that. The highest energy at which Ba 5p holds most of the states is −11.88 eV, and the next band begins 0.75 eV above that."]}, "run_times": {"this_property": ["Our DFT code, r²SCAN+rVV10 single point with density of states, 2 runs (10 atoms, 4×4×4 k-mesh, 8×8×8 k-mesh for the density of states): 75 to 80 s each on 16 vCPUs (Intel Xeon).", "Of these, the runs added for the analysis of the shells (methods run: r²SCAN+rVV10) used 20 vCPU-minutes.", "Of these, the runs added for the analysis of the band edges (methods run: r²SCAN+rVV10) used 21 vCPU-minutes.", "A calculation may also rest on runs that weren't added for it."]}}